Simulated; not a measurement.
{"title": "Selective deposition: MoO₂Br₂ [dibromodioxomolybdenum] on a layer of the inhibitor aniline on bare W(110)", "layer": {"each_molecule_binds_by": "aniline → C₆H₆N* + ½ H₂", "molecules_in_the_full_cell": 4, "molecules_per_nm2": 2.7, "note": "The layer is taken as given here, whether or not it would form and last at a process's temperature."}, "notation": "A star marks what is bound to the surface, and an inhibitor's group is written as its formula in square brackets.", "series": [{"series": "Selective deposition: MoO₂Br₂ [dibromodioxomolybdenum] on a layer of aniline on each surface", "what_changes": "the surface"}, {"series": "Selective deposition: each precursor on a layer of aniline on bare W(110)", "what_changes": "the precursor"}, {"series": "Selective deposition: MoO₂Br₂ [dibromodioxomolybdenum] on a layer of each inhibitor on bare W(110)", "what_changes": "the inhibitor"}], "method": {"slab": "The slab was cut from the bulk crystal, with 4 atomic layers. The lowest 2 are held at the bulk's places. Its pattern was then repeated in a wider cell. Learned potentials proposed the layer's packing. For this record DFT relaxed all but the 42 held atoms of the slab's 136 (W₈₄C₂₄H₂₄N₄), in a periodic cell of 12.94 by 12.94 Å at 118° (1.48 nm²) that is 27.5 Å high. Those atoms and that height are the full layer's.", "dft": "Plane-wave PAW DFT, with a cutoff of 540 eV (around which the plane waves fade out), a 2×2 mesh of k-points shifted from Γ by 0.5 and 0.5 of a step, Gaussian smearing of 0.2 eV and a dipole correction. Each gas is one molecule in a box, at the same cutoff. Structures were converged on r²SCAN+rVV10's own forces, to 0.05 eV/Å, or at worst 0.1, unless a doubt says otherwise, by our optimiser, in which a learned potential only chooses the next point. Each energy is then a single point with a search for lower electronic states, magnetic ones included. The values in optB88-vdW and rev-vdW-DF2 are such single points on r²SCAN+rVV10's structures, and not those methods' own minima or saddles.", "search": "The structures were proposed by the potential PET-MAD (PET-MAD-S 1.6, learned from r²SCAN without spin), with D3(BJ) added. For binding, the whole precursor was dropped on the layer from up to 32 starts, and the lowest were briefly annealed with the layer. A reaction's own start counts as bound too, unless the potential's way in to it has a hump that would hinder it. A lower start behind such a hump is noted, or listed as a reaction if it binds by over 1.8 eV. Each search's energies count from the lowest, in DFT, of a few forms of the layer alone, among them any lower one that it had itself made. These reactions were searched, unless a note says otherwise: the sort that is fastest on the clean face and up to two others, at the roomiest places that the layer leaves, and the likeliest of a few sorts of attack on the inhibitor. For each, the precursor was lowered into the layer from up to 32 starts, held with its bonds half made, and annealed. The lowest structures were climbed to saddles, or scanned along those bonds. Where the top was low, the precursor was also drawn back out by stages, to look for a higher point on its way in. DFT then converged the best path's top and its products, but didn't follow the path between them. A saddle has a negative curvature in DFT along the reacting bonds, and may have soft unstable motions besides. Where none was reached, the top is a structure that springs held, without the springs' energy, which can lie above or below the true saddle. Where the way in has a top too, the values are for the one whose free energy at 500 K is estimated to be higher, and each rate takes whichever is higher by its own method and temperature. A second learned potential also annealed some of the best structures, and its structure is used where DFT found that clearly lower. A lower pose or path, or another reaction altogether, may exist.", "states": "All of these are r²SCAN+rVV10's, unless a key names another method. An atom's number is its place in the cell, and a bonded neighbour is any atom within about 1.3 times the sum of the covalent radii, which at a saddle can be a mere contact. Energies count from the surface before the step, with any arriving gas far away. Atoms' moments are Hirshfeld's. The dipole is the whole cell's, and is positive where its positive end is on top. The room above a site is the mean distance to the inhibitors' nearest heavy atom from points 1.5, 3 and 4.5 Å above it, each counted up to 6 Å. Positions are those of the precursor and the atoms that hold it, with the vacuum along +z.", "rates": "Rates are by transition-state theory, from each named method's energies on r²SCAN+rVV10's structures, with a value for each temperature. The spread is the range of the methods' logarithms. rev-vdW-DF2 and optB88-vdW are close kin, so their agreement shows little. Gases are ideal, with their translation, rigid rotation, symmetry number and spin. Vibrations from the clean face are r²SCAN+rVV10's harmonic ones for the same sort of state without the inhibitor, so they leave out any entropy that crowding takes. Estimated vibrations come from a rule of ours, which turns a gas's rigid motions into soft vibrations and is fitted to calculated ones, so their prefactors are only typical ones. On 919 calculated states, most of them outside that fit, it misses the free energy's thermal part by 12% on average (about 13-fold in a rate at 280 °C), and by far more with bulky ligands, so it's shifted to match a like calculated state where there is one. Every site is taken to cover 0.2 nm², to match the calculated one, to ignore its neighbours and to trap each molecule that strikes it while it's empty. Desorption follows from that by detailed balance. “At once” marks a constant over kT/h, about 10¹³ s⁻¹, where this theory fails and no spread is given. A reaction's rate is how fast an unreacted site is converted for good, if that were its only reaction. A product can fall back until its by-product leaves, or until a further step uses it up, which is assumed to take a second. Only the time that a site spends unreacted is counted, so a rate can exceed that step's. The rate includes the wait for a molecule, so it can't exceed the collisions, and methods that all reach that limit may still differ on the barrier. Tunnelling, other conformers and a weakly bound molecule's free gliding are left out, so the spread isn't the whole error. These are single steps on an ideal face, and not rates of growth."}, "known_errors": ["This method's transition states missed our check against measurements: r²SCAN+rVV10 put 18 of 19, mostly of small molecules on silicon and metals, lower against the gas than experiments do, and was off by 0.38 eV on average (76% of their mean size, or 3.7 decades in a rate at 250 °C), and rev-vdW-DF2 by 0.30 eV (59%). A second check judged r²SCAN+rVV10's mean errors by pass marks that we fixed beforehand. Its measurements are mostly of small molecules, and its desorptions mostly of weakly bound ones, near 200 K. The 55 free-energy barriers to desorption from metals were 22% off, mostly too high, which passes, but is no better than guessing one value for all (rev-vdW-DF2 was 30% off, mostly too low, and misses). Without Au and Ag r²SCAN+rVV10's error is 32%, which would miss. The 31 on bare oxides and graphite were 18% off, which passes (rev-vdW-DF2 was 29% off, and misses). The 20 prefactors of desorption were 1.5 decades off, mostly too high, which only just passes, but is no better than guessing one value for all. The 16 free-energy barriers to a first reaction on metals were 26% off, mostly too low, which misses (rev-vdW-DF2 was 26% off, mostly too low, and misses). The 14 free-energy barriers to a layer's decomposition on metals were 51% off, mostly too high, which misses, and is no better than guessing one value for all (rev-vdW-DF2 was 50% off, and misses). The worst was four times too high, in a perfect layer that left its fragments no free site, and 3 more layers gave no value. The 10 chances that a precursor reacts at a collision were 4.2 decades off, too high in 8, which misses, and is no better than guessing one value for all (rev-vdW-DF2 was 4.0 decades off, too high in 8, and misses). About half of those references are our estimates from the dose that saturates a face, whereas the calculation is for its best site. The 12 chances that H₂ or CH₄ reacts at a collision with a metal were 1.6 decades off, too high in 12, which passes (rev-vdW-DF2 was 1.0 decades off, too high in 10, and passes). The 43 full layers' densities were 27% off, which misses. On metals the outcome was right for 42 of 43 molecules that react on heating, and 18 of 27 that leave whole, which misses. Another 5 of its slowest cases hadn't ended. No rate was checked for a precursor of Mo, Ru or Hf, on a native oxide, or for any precursor on a layer.", "The layer is one packing in a small periodic cell, on an ideal slab, and a missing molecule repeats in every cell. A real layer has a range of gaps, and boundaries and dirt, and can spread aside to make room. A co-reactant can also change it, as by hydrolysing a silane's remaining ligands. So these numbers don't say whether a real film grows. No barrier in a layer has been checked against a measurement.", "Forty cases on layers were searched again, from another seed and with twice the effort. In r²SCAN+rVV10, 76 bound states moved by 0.06 eV on average (5% of the binding), and three were lower by 0.2 to 0.9 eV. 126 reactions' tops moved by 0.15 eV (13% of their mean distance from the gas's level): 12 were lower by 0.2 to 1.3 eV, and 14 higher by 0.2 to 1.0. So the fastest rate at 250 °C moved over a hundredfold on 17 of 75 faces. Both searches share their potentials and their rules for sites, and can miss the same path.", "Outside the rates, energies are electronic ones, extrapolated to no smearing, with no zero-point, thermal or entropy terms and no spin–orbit coupling. They hold for this slab and coverage, and the slab's size wasn't varied for this case.", "These are calculated steps on ideal slabs, and no forecast of whether or where a film grows, even where the methods agree. A rule that we built on such steps called 22 of 50 published cases of selective deposition rightly (44%), where always saying “no selectivity” gets 25."], "on_the_layer_with_one_molecule_missing": {"the_layer_alone": {"room_above_the_roomiest_site_Å": 4.0, "work_function_eV": 3.25, "dipole_e_Å": 1.47}, "binding": {"value": {"quantity": "adsorption energy of the whole precursor, which is negative where it binds", "eV": {"r²SCAN+rVV10": -5.87, "optB88-vdW": -5.31, "rev-vdW-DF2": -5.27}, "agreement": "The slab's 3 methods with dispersion agree on the sign, and span 0.60 eV, or 10% of r²SCAN+rVV10's value."}, "held_by": "bonding of its Mo to the face's W, bonding of its O to the face's W, bonding of its Br to the face's W and hydrogen bonding of its Br to an inhibitor's H", "shortest_distances_Å": {"its Mo to the face's W": 2.54, "its O to the face's W": 2.04}, "height_of_its_Mo_above_the_undisturbed_layer's_highest_heavy_atom_Å": -0.3, "bader_charge_of_the_bound_molecule_e": -2.12}, "reactions": [{"sort": "scission of its Mo–Br bond", "equation": "MoO₂Br₂ → MoO₂Br* + Br*", "outcome": "DFT converged a saddle, which in the learned potential leads from the whole precursor to the products. On the way in between the inhibitors, the potential found no hump that lay above both its own top of the reaction and a level 1.1 eV under the gas.", "values": [{"quantity": "energy of the saddle, from the layer and the gas apart", "eV": {"r²SCAN+rVV10": -5.58, "optB88-vdW": -5.08, "rev-vdW-DF2": -5.05}, "agreement": "The slab's 3 methods with dispersion agree on the sign, and span 0.53 eV, or 9% of r²SCAN+rVV10's value."}, {"quantity": "barrier, from the bound precursor to the saddle", "eV": {"r²SCAN+rVV10": 0.29, "optB88-vdW": 0.24, "rev-vdW-DF2": 0.22}, "agreement": "The slab's 3 methods with dispersion span 0.07 eV, or 24% of r²SCAN+rVV10's value."}, {"quantity": "that top less the same reaction's on the clean face, each from its own reactants apart, in its own cell and at its own best site, which needn't be the same one", "eV": {"r²SCAN+rVV10": -0.02, "optB88-vdW": -0.11, "rev-vdW-DF2": -0.02}, "agreement": "The slab's 3 methods with dispersion agree on the sign, and span 0.09 eV."}, {"quantity": "reaction energy with all the products on the surface, from the layer and the gas apart", "eV": {"r²SCAN+rVV10": -5.72, "optB88-vdW": -5.14, "rev-vdW-DF2": -5.15}, "agreement": "The slab's 3 methods with dispersion agree on the sign, and span 0.58 eV, or 10% of r²SCAN+rVV10's value."}], "states": [{"state": "the reaction's top", "energy_eV": -5.58, "lengths_Å": {"Mo124–Br127": 3.04, "Mo124–W77": 3.01, "Br127–W73": 3.52}, "height_of_its_Mo_above_the_undisturbed_layer's_highest_heavy_atom_Å": -0.4, "bonded_neighbours_Å": {"W73": "N98 2.33, 10 W at 2.71 to 3.19", "W77": "Br127 2.64, 10 W at 2.69 to 3.22, Mo124 3.01", "Mo124": "O125 1.86, O126 2.10, Br128 2.53, Br127 3.04, W78 2.54, W82 2.69, W66 2.97, W77 3.01", "Br127": "W77 2.64, Mo124 3.04"}, "bader_charges_e": {"W73": 0.29, "W77": 0.24, "Mo124": 1.15, "Br127": -0.58}, "moments_muB": {"cell": 0.32, "W73": 0.0, "W77": -0.01, "Mo124": 0.33, "Br127": 0.02}, "work_function_eV": 4.06, "dipole_e_Å": 0.81}, {"state": "the products on the surface", "energy_eV": -5.72, "lengths_Å": {"Mo124–Br127": 3.65, "Mo124–W77": 3.1, "Br127–W73": 3.04}, "height_of_its_Mo_above_the_undisturbed_layer's_highest_heavy_atom_Å": -0.4, "bonded_neighbours_Å": {"W73": "N98 2.34, 10 W at 2.72 to 3.20, Br127 3.04", "W77": "Br127 2.59, 10 W at 2.65 to 3.23, Mo124 3.10", "Mo124": "O125 1.84, O126 2.10, Br128 2.51, W78 2.57, W82 2.64, W66 2.80, W77 3.10", "Br127": "W77 2.59, W76 2.83, W73 3.04"}, "bader_charges_e": {"W73": 0.33, "W77": 0.23, "Mo124": 1.07, "Br127": -0.56}, "work_function_eV": 3.97, "dipole_e_Å": 0.88}], "positions_Å": {"the reaction's top": "W66 12.30 8.26 12.76; W73 7.52 3.27 12.70; W77 10.03 4.38 12.72; W78 9.77 7.05 12.58; W82 12.53 5.48 12.70; W83 9.69 9.85 12.67; Mo124 11.01 6.43 14.71; O125 12.63 5.51 14.71; O126 10.55 8.34 13.99; Br127 9.90 3.65 15.25; Br128 9.92 7.15 16.87"}}, {"sort": "the reaction of a pose as DFT relaxed it", "equation": "MoO₂Br₂ → its products* (Mo–O parted)", "outcome": "A pose that the learned potential had reached from the gas, with springs keeping the precursor whole, reacted as DFT relaxed it. No barrier before that pose was searched for.", "values": [{"quantity": "reaction energy with all the products on the surface, from the layer and the gas apart", "eV": {"r²SCAN+rVV10": -5.58, "optB88-vdW": -5.01, "rev-vdW-DF2": -4.96}, "agreement": "The slab's 3 methods with dispersion agree on the sign, and span 0.62 eV, or 11% of r²SCAN+rVV10's value."}], "states": [{"state": "the products on the surface", "energy_eV": -5.58, "height_of_its_Mo_above_the_undisturbed_layer's_highest_heavy_atom_Å": -0.2, "bonded_neighbours_Å": {"Mo124": "O125 1.85, O126 2.45, W77 2.46, W78 2.84, W82 2.88, Br127 2.50, Br128 2.52"}, "bader_charges_e": {"Mo124": 1.18}, "moments_muB": {"cell": 0.42, "Mo124": 0.36}, "work_function_eV": 3.93, "dipole_e_Å": 0.92}]}], "not_searched": ["No further reaction was searched, since in the learned potential the precursor reacts freely with the face itself."], "note_on_the_rates": "The bound precursor hardly leaves at these temperatures, so its metal is taken up however slowly it then reacts.", "rates": {"celsius": [250, 400, 550], "gas_pressure_Pa": 10, "log10_collisions_with_a_site_per_second": [4.1, 4.1, 4.0], "the_whole_molecule": {"vibrations": "estimated", "entropy_of_adsorption_J_per_mol_K_at_400_C_and_1_bar": -216, "desorption": {"log10_prefactor_per_second_at_400_C": 19.1, "arrhenius_activation_energy_eV_at_400_C": {"r²SCAN+rVV10": 5.8, "rev-vdW-DF2": 5.2, "optB88-vdW": 5.24}, "log10_rate_constant_per_second": {"r²SCAN+rVV10": [-36.8, -24.3, -16.4], "rev-vdW-DF2": [-31.0, -19.8, -12.7], "optB88-vdW": [-31.4, -20.1, -13.0], "spread": [5.8, 4.5, 3.7]}}, "log10_share_of_sites_taken_if_it_did_not_react": {"r²SCAN+rVV10": [0.0, 0.0, 0.0], "rev-vdW-DF2": [0.0, 0.0, 0.0], "optB88-vdW": [0.0, 0.0, 0.0], "spread": [0.0, 0.0, 0.0]}}, "reactions": [{"equation": "MoO₂Br₂ → MoO₂Br* + Br*", "note": "By r²SCAN+rVV10 at 250 °C its product mostly falls back, so its rate rests on the assumed further step, and would be higher if that is quicker, as when its parts move apart on the metal or one of them desorbs.", "vibrations": "from the clean face and estimated", "over_its_transition_state_from_the_bound_molecule": {"log10_prefactor_per_second_at_400_C": 13.2, "arrhenius_activation_energy_eV_at_400_C": {"r²SCAN+rVV10": 0.35, "rev-vdW-DF2": 0.28, "optB88-vdW": 0.29}, "log10_rate_constant_per_second": {"r²SCAN+rVV10": [9.9, 10.6, 11.1], "rev-vdW-DF2": [10.5, 11.1, 11.5], "optB88-vdW": [10.4, 11.0, 11.4], "spread": [0.6, 0.5, 0.4]}}, "log10_reverse_rate_constant_per_second": {"r²SCAN+rVV10": [11.0, 11.3, 11.5], "rev-vdW-DF2": [11.4, 11.6, 11.8], "optB88-vdW": [11.8, 11.9, 12.0], "spread": [0.8, 0.6, 0.5]}, "log10_rate_of_first_reaching_its_product_per_site_per_second": {"r²SCAN+rVV10": [4.1, 4.1, 4.0], "rev-vdW-DF2": [4.1, 4.1, 4.0], "optB88-vdW": [4.1, 4.1, 4.0], "spread": [0.0, 0.0, 0.0]}, "log10_rate_per_site_per_second_if_it_were_the_only_reaction": {"r²SCAN+rVV10": [-1.2, -0.7, -0.4], "rev-vdW-DF2": [-0.9, -0.5, -0.2], "optB88-vdW": [-1.4, -0.9, -0.6], "spread": [0.5, 0.4, 0.4]}}, {"equation": "MoO₂Br₂ → its products* (Mo–O parted)", "note": "No barrier was found on the path to its product. By r²SCAN+rVV10 at 250 °C its product mostly falls back, so its rate rests on the assumed further step, and would be higher if that is quicker.", "vibrations": "estimated", "log10_rate_per_site_per_second_if_it_were_the_only_reaction": {"r²SCAN+rVV10": [-2.5, -1.8, -1.3], "rev-vdW-DF2": [-2.7, -1.9, -1.4], "optB88-vdW": [-2.7, -1.9, -1.4], "spread": [0.2, 0.1, 0.1]}}]}}, "run_times": ["annealing of the layer with the learned potential PET-MAD and D3(BJ), 2 runs (123 to 136 atoms): 211 to 296 s each on 16 vCPUs (AMD EPYC, Intel Xeon).", "search for the precursor's poses on the layer with the learned potential PET-MAD and D3(BJ), 2 runs (128 to 141 atoms): 752 to 1,194 s each on 16 vCPUs (AMD EPYC, Intel Xeon).", "search for the precursor's reaction in the layer with the learned potential PET-MAD and D3(BJ), 2 runs (128 to 141 atoms): 1,871 to 4,327 s each on 16 vCPUs (AMD EPYC).", "r²SCAN+rVV10 relaxation of a molecule in the DFT code, with the learned potential PET-MAD choosing the steps (5 atoms): 19 s on 8 vCPUs (AMD EPYC).", "r²SCAN+rVV10 single point of a molecule in the DFT code, with a search for lower electronic states (5 atoms): 58 s on 8 vCPUs (Intel Xeon).", "r²SCAN+rVV10 relaxation, with the learned potential PET-MAD choosing the steps, 11 runs (123 to 141 atoms): 91 to 1,776 s each on 16 vCPUs (AMD EPYC, Intel Xeon).", "anneals by molecular dynamics, and relaxations with a learned potential, and not DFT, 5 runs (128 to 141 atoms): 45 to 212 s each on one shared H100.", "r²SCAN+rVV10 single point, with a search for lower electronic states, 10 runs (123 to 141 atoms): 866 to 4,024 s each on 16 vCPUs (AMD EPYC, Intel Xeon).", "r²SCAN+rVV10 relaxation, with the learned potential PET-MAD choosing the steps, 2 runs (141 atoms): 569 to 1,037 s each on 32 vCPUs (AMD EPYC, Intel Xeon).", "r²SCAN+rVV10 single point, with a search for lower electronic states, 3 runs (141 atoms): 519 to 680 s each on 32 vCPUs (AMD EPYC, Intel Xeon).", "r²SCAN+rVV10 search for a saddle in the DFT code, with the learned potential PET-MAD choosing the steps, 3 runs (128 to 141 atoms): 408 to 4,865 s each on 16 vCPUs (AMD EPYC, Intel Xeon).", "r²SCAN+rVV10 search for a saddle in the DFT code, with the learned potential PET-MAD choosing the steps (141 atoms): 5,034 s on 32 vCPUs (Intel Xeon).", "rev-vdW-DF2 single point, with a search for lower electronic states, 5 runs (123 to 141 atoms): 404 to 1,440 s each on 16 vCPUs (AMD EPYC, Intel Xeon).", "optB88-vdW single point, with a search for lower electronic states, 5 runs (123 to 141 atoms): 546 to 1,471 s each on 16 vCPUs (AMD EPYC, Intel Xeon).", "rev-vdW-DF2 single point of a molecule in the DFT code, with a search for lower electronic states (5 atoms): 26 s on 8 vCPUs (AMD EPYC).", "optB88-vdW single point of a molecule in the DFT code, with a search for lower electronic states (5 atoms): 45 s on 8 vCPUs (Intel Xeon).", "rev-vdW-DF2 single point, with a search for lower electronic states, 4 runs (128 to 141 atoms): 183 to 304 s each on 32 vCPUs (AMD EPYC, Intel Xeon).", "optB88-vdW single point, with a search for lower electronic states, 4 runs (128 to 141 atoms): 222 to 490 s each on 32 vCPUs (AMD EPYC, Intel Xeon)."]}